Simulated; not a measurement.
{"formula": "GeSe", "space_group": "Pnma", "property": "relaxed structure and ground state", "method": {"name": "r²SCAN", "program": "VASP 6.6.1", "in_general": "The crystal is relaxed with density functional theory in VASP, a plane-wave PAW code, using r²SCAN, a meta-GGA functional, with spin. DFT starts from a learned potential's guess (PET-MAD or PET-OMat) where that lies near the starting structure, and from the starting structure too where the guess goes far. A few collinear magnetic orders are tried wherever a moment survives, and the relaxation keeps the starting symmetry unless such an order lowers it. All this is at 0 K, for perfectly ordered crystals, without zero-point energy, spin–orbit coupling, a Hubbard U or long-range dispersion forces. VASP gives the energies, forces and stresses, and our own optimiser moves the atoms and the cell, with the stress corrected for the finite cutoff."}, "structure": {"cell": {"a": 11.186, "b": 3.788, "c": 4.686}, "sites": [["Ge", "4c", 0.1275, 0.25, 0.1187], ["Se", "4c", 0.3494, 0.25, 0.9821]], "relaxed_in": "r²SCAN", "starting_structure": "a measured one from the Crystallography Open Database", "before_relaxation": {"space_group": "Pnma", "cell": {"a": 10.79, "b": 3.82, "c": 4.38}, "sites": [["Ge", "4c", 0.121, 0.25, 0.106], ["Se", "4c", 0.352, 0.25, 0.997]]}}, "values": {"volume_Å3_per_atom": 24.82, "density_g_per_cm3": 5.07, "formation_energy_eV_per_atom": -0.2, "cohesive_energy_eV_per_atom": 3.4, "band_gap_eV": 1.1, "least_direct_gap_eV": 1.1, "magnetic_order": "none"}, "measured": ["Measured at an unlisted temperature: a = 10.790 Å, b = 3.820 Å and c = 4.380 Å (Okazaki, Journal of the Physical Society of Japan 13, 1151, 1958; COD 1528768). The relaxed volume is 10.0% larger. In the measured cell, the relaxed fractional coordinates put every atom within 0.09 Å of its measured place."], "notes_on_the_results": {"notes": ["Relaxed GeSe: space group Pnma, 8 atoms in the primitive cell, 24.82 Å³ per atom, 5.07 g/cm³", "Neighbours: Ge has 3 Se at 2.56 Å [GeSe₃ trigonal pyramid]. Se has 3 Ge at 2.56 Å. The shortest Ge–Ge distance is 3.60 Å.", "The strongest bonds, judged by their lengths, form layers, and the shortest contact between those is Ge–Ge at 3.60 Å.", "Formation energy: −0.200 eV per atom, from Ge (space group Fd-3m) and trigonal Se (space group P3_121).", "Cohesive energy: 3.40 eV per atom, from free atoms. The elements' own are Ge 3.87, Se 2.53. These all leave out spin–orbit coupling, which usually lowers a free atom's energy more than a bound one's, and so would probably lower the crystal's cohesive energy by up to about 0.12 eV per atom.", "Magnetism: no moments survive from a start with parallel spins.", "Band gap (r²SCAN): 1.10 eV, direct, at Γ."]}, "run_times": {"this_calculation": ["VASP, r²SCAN single point (8 atoms, 24 k-points, spin-polarised, light settings): 1.8 min on 4 vCPUs (AMD EPYC).", "The learned potential PET-OMat, finite-difference Hessian to precondition DFT's relaxation, 2 runs (8 atoms): 9 to 16 s each on 4 vCPUs (Intel Xeon).", "VASP, r²SCAN relaxation (8 atoms, 24 k-points, 7 steps): 8.9 min on 4 vCPUs (AMD EPYC).", "VASP, r²SCAN relaxation (8 atoms, 100 k-points, 10 steps): 8.7 min on 16 vCPUs (AMD EPYC).", "VASP, r²SCAN single point with band energies (8 atoms, 60 k-points, bands at 138 k-points): 7.7 min on 4 vCPUs (AMD EPYC).", "Together these used 3.6 vCPU-hours."]}}